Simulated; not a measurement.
{"formula": "Zn2Ga5Al5", "space_group": "C2/m", "property": "plasma frequency and Fermi velocity", "method": {"name": "r²SCAN", "program": "The DFT code and BoltzTraP2 26.3.1", "known_error": "In our tests on 28 metals, its plasma frequencies missed the measured ones by 13% in the median and were mostly too high, most of all in the magnets Fe and FeSn, at 1.7 and 2.6 times the measured."}, "notes": ["BoltzTraP2 interpolated the bands from 6475 irreducible k-points. The sums over the Fermi surface are at 300 K, without spin–orbit coupling. The plasma frequency is Drude's, unscreened. All electrons are taken to have one mean free path λ, which isn't calculated. Correlations that make electrons heavier are left out."], "structure": {"cell": {"a": 8.059, "b": 2.929, "c": 17.612, "beta": 96.18}, "sites": [["Zn", "4i", 0.2166, 0, 0.7431], ["Ga", "2a", 0, 0, 0], ["Ga", "4i", 0.2498, 0, 0.9071], ["Ga", "4i", 0.2594, 0, 0.4161], ["Al", "2c", 0, 0, 0.5], ["Al", "4i", 0.4787, 0, 0.6647], ["Al", "4i", 0.4914, 0, 0.1764]], "relaxed_in": "r²SCAN", "starting_structure": "a calculated one from the Alexandria database"}, "values": {"plasma_frequency_eV": 8.37, "rms_fermi_velocity_1e5_m_per_s": 11.6, "resistivity_times_mean_free_path_1e-16_ohm_m2": 8.78, "lowest_plasma_frequency_eV": 7.3, "highest_plasma_frequency_eV": 9.33, "resistivity_times_mean_free_path_along_best_axis_1e-16_ohm_m2": 7.54, "resistivity_times_mean_free_path_along_worst_axis_1e-16_ohm_m2": 10.7}, "ground_state": {"method": "r²SCAN", "program": "dft", "energy_above_hull_meV_per_atom": 119, "magnetic_order": "none"}, "notes_on_the_results": {"notes": ["The plasma frequency is 9.33 eV at 3° from the normal to the ab plane, 8.36 along b and 7.30 at 3° from a, with a root mean square of 8.37. On their own k-mesh, these sums have 0.34 states per eV and atom at the Fermi level.", "The resistivity times λ is 7.54 × 10⁻¹⁶ Ω m² normal to the ab plane, 8.65 along b and 10.7 along a, with a harmonic mean of 8.78."]}, "run_times": {"this_property": ["r²SCAN single point with band energies, 14 runs (12 atoms, 300 k-points): from 12 s (bands at 111 k-points) to 37 s (bands at 1,295 k-points) on 16 vCPUs (AMD EPYC), summing to 5.8 min.", "BoltzTraP2, band interpolation and Boltzmann transport, 4 runs (12 atoms, 10 bands): from 22 s (778 irreducible k-points) to 42 s (2,233 irreducible k-points) on 4 vCPUs (AMD EPYC), summing to 1.9 min.", "BoltzTraP2, band interpolation and Boltzmann transport (12 atoms, 10 bands, 6,475 irreducible k-points): 1.9 min on 32 vCPUs (Intel Xeon).", "Together these used 2.7 vCPU-hours."]}}